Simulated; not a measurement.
{"title": "The resistivity that dilute N adds to Os2Al3", "method": "Plane-wave PAW DFT in our DFT code, at 570 eV with a Fermi–Dirac smearing of 0.1 eV. In a small cell of 80 sites, r²SCAN relaxed each defect from one or more shaken starts with no symmetry, and the lowest end was searched for lower electronic and magnetic states in each functional but LAK, which is run without spin, and only where r²SCAN finds no moment. A moment that gains under 0.01 eV is dropped. That form, and up to two within 0.2 eV of it, were then relaxed with their symmetry held in a large cell of 245 sites at the crystal's own lattice, which chose between them. The resistivity is that of a lone defect in the infinite metal, to all orders in the large cell's self-consistent potential (on 3×3×3 k-points), and is averaged over its equivalent sites and orientations. One at.% is one defect for each 100 of the crystal's atoms. At the Al site 2a, a separate search in that small cell began with the guest in holes beside the empty site, or in the place of an unlike neighbour that had moved onto it. A few of its lowest new ends were further starts, and were ranked in the large cell too. One is taken if it's lower by about 0.02 eV or more. At the Al site 2a, a lower form of another sort, with the guest well off that site or a host atom off its own, is given separately, as a pair. Its gain is from the final runs, while the energies of the next lowest ends are the relaxations', so the two can differ. PBEsol, RPBE and LAK take the same structure, scaled to their own volume of the crystal. It's the cold, dilute limit, with no phonons, clusters or Kondo effect, and with no spin–orbit coupling unless that is named.", "our tests": "In our r²SCAN tests on about ten symmetric defects in six good metals, a denser mesh or a smearing of 0.04 eV changed the resistivity by at most 2%, and a cell of half the size by at most 4% (or 5% for one very weak scatterer). On 28 impurities' places, about twice as many fresh starts of the same kinds found nothing lower by more than about 0.01 eV, but other kinds of start often did. The functionals' spread is no bound on the error. For about 270 defects that have a moment in a nonmagnetic host, a smearing of 0.03 eV in the final runs changed the values by a median 1.5%, but about one value in eight by over 10%. Every guest between the sites also had a separate search, which began with it in a host atom's place. That found a lower form for about one in twelve, all in compounds, and their records give that form or tell of it. About half of all the guests between the sites also had a wider search in VASP, which led to a form lower than ours for about 4% of them, so some of the rest probably have one too. Where H, B, C, N, O, F, P, S, Cl or Ar stands for a host atom, it was also searched from farther off that site. That found a lower form or pair at about one site in five, as their records say. Other guests had that search only in a few roomy hosts. About 600 of the searched sites also had a wider search in VASP, which led to a still lower form or pair at about 4% of them, so some of the rest probably have one too.", "lab check": "This method passed its lab check on elemental metals. The main method differed from the measured residual resistivities of 67 solutes and vacancies, in 12 elemental metals, by 30% on average, where our limit for passing is 35%. The 6 vacancies were off by a factor of 1.6 on average (5 too high), and the 12 solutes in cobalt by a factor of 1.6 on average (11 too low). The worst was a magnetic solute, too low by a factor of 4.9 in r²SCAN, but within a quarter in three other functionals. The main method differed from 6 less certain values, among them Ru's only two, by a factor of 2.3 on average. We found no measurement for Rh, Ir or a compound.", "host": {"formula": "Os2Al3", "structure": "Os2Al3 type", "space group": "I4/mmm (139)", "a, b and c in r²SCAN, Å": [3.105, 3.105, 14.18]}, "defects": [{"defect": "N between the sites", "the added resistivity in the dilute limit, in µΩ·cm per at.%, as a mean over directions": {"r²SCAN": 51.7, "PBEsol": 47.9, "RPBE": 50.2, "LAK": 52.8}, "the methods' range, as % of their mean": 10, "that resistivity along each axis, in r²SCAN": {"a": 19.9, "c": 115.0}, "that resistivity from the small cell, in r²SCAN": {"relaxed": 54.2, "relaxed, with spin–orbit coupling": 59.5}, "the relaxed defect, in r²SCAN": {"nearest atoms' distances from it, Å (and those of their sites in the perfect crystal)": ["2 Al at 1.87 (1.55)", "4 Os at 2.17 (2.17)"], "largest move of a host atom, Å": 0.31, "swelling of the crystal at a fixed number of sites, Å³, from the stress": 6.4, "Bader charge, e": -1.79, "host atoms' median Bader charges, e": {"Os": -3.26}}, "search": {"starts": 7, "of which ended in this form": 3, "next lowest ends, in r²SCAN": [{"eV higher, in the small cell": 0.69, "nearest atoms": {"Al": 4, "Os": 2}, "shortest distance, Å": 1.83}, {"eV higher, in the small cell": 1.93, "nearest atoms": {"Os": 2, "Al": 2}, "shortest distance, Å": 1.8}]}}, {"defect": "N bound to a vacancy on the Al site 2a", "the added resistivity in the dilute limit, in µΩ·cm per at.%, as a mean over directions": {"r²SCAN": 79.9, "PBEsol": 75.2, "RPBE": 77.6, "LAK": 84.0}, "the methods' range, as % of their mean": 11, "that resistivity along each axis, in r²SCAN": {"a": 27.6, "c": 184.0}, "that resistivity from the small cell, in r²SCAN": {"relaxed": 82.4, "with the host's atoms left on their sites": 57.9, "relaxed, with spin–orbit coupling": 96.2}, "the relaxed defect, in r²SCAN": {"nearest atoms' distances from it, Å (and those of their sites in the perfect crystal)": ["1 Al at 1.89 (1.55)", "4 Os at 2.11 (2.17)"], "largest move of a host atom, Å": 0.34, "distance from the site's middle, Å": 1.56, "swelling of the crystal at a fixed number of sites, Å³, from the stress": 0.2, "Bader charge, e": -1.45, "host atoms' median Bader charges, e": {"Os": -3.25}}, "search": {"starts": 6, "of which ended in this form": 3, "next lowest ends, in r²SCAN": [{"eV higher, in the small cell": 0.33, "nearest atoms": {"Al": 1, "Os": 5}, "shortest distance, Å": 1.88}, {"eV higher, in the small cell": 1.24, "nearest atoms": {"Al": 1, "Os": 4}, "shortest distance, Å": 1.99}]}, "doubts": ["Some of these results are doubtful; see the notes after them."], "notes_on_the_results": {"doubts": ["Spin–orbit coupling, which these values lack, raises the small cell's by 17%.", "In r²SCAN it's only metastable, since the same atoms are 1.06 eV lower as a pair: N at a vacancy of Os, near Os on the Al site 2a."]}}, {"defect": "N bound to a vacancy on the Al site 4e", "the added resistivity in the dilute limit, in µΩ·cm per at.%, as a mean over directions": {"r²SCAN": 32.7, "PBEsol": 30.5, "RPBE": 32.0, "LAK": 36.4}, "the methods' range, as % of their mean": 18, "that resistivity along each axis, in r²SCAN": {"a": 18.7, "c": 60.9}, "that resistivity from the small cell, in r²SCAN": {"relaxed": 33.9, "with the host's atoms left on their sites": 37.0, "relaxed, with spin–orbit coupling": 51.9}, "the relaxed defect, in r²SCAN": {"nearest atoms' distances from it, Å (and those of their sites in the perfect crystal)": ["1 Al at 1.95 (1.66)", "4 Os at 2.08 (2.20)"], "largest move of a host atom, Å": 0.29, "distance from the site's middle, Å": 1.11, "swelling of the crystal at a fixed number of sites, Å³, from the stress": -2.2, "Bader charge, e": -1.4, "host atoms' median Bader charges, e": {"Os": -3.26}}, "search": {"starts": 6, "of which ended in this form": 1, "next lowest ends, in r²SCAN": [{"eV higher, in the large cell": 0.03, "nearest atoms": {"Al": 3, "Os": 2}, "shortest distance, Å": 1.9}, {"eV higher, in the small cell": 0.29, "nearest atoms": {"Os": 4, "Al": 1}, "shortest distance, Å": 2.2}, {"eV higher, in the small cell": 1.34, "nearest atoms": {"Al": 3, "Os": 3}, "shortest distance, Å": 1.86}]}, "doubts": ["Some of these results are doubtful; see the notes after them."], "notes_on_the_results": {"doubts": ["Spin–orbit coupling, which these values lack, raises the small cell's by 53%.", "Another form lies within 0.04 eV, and may be the real one."]}}, {"defect": "N bound to a vacancy on the Os site", "the added resistivity in the dilute limit, in µΩ·cm per at.%, as a mean over directions": {"r²SCAN": 66.6, "PBEsol": 62.9, "RPBE": 65.0, "LAK": 70.0}, "the methods' range, as % of their mean": 11, "that resistivity along each axis, in r²SCAN": {"a": 39.0, "c": 122.0}, "that resistivity from the small cell, in r²SCAN": {"relaxed": 66.1, "with the host's atoms left on their sites": 67.6, "relaxed, with spin–orbit coupling": 86.0}, "the relaxed defect, in r²SCAN": {"nearest atoms' distances from it, Å (and those of their sites in the perfect crystal)": ["1 Al at 1.82 (1.54)", "4 Al at 1.96 (2.20)"], "largest move of a host atom, Å": 0.28, "distance from the site's middle, Å": 1.26, "swelling of the crystal at a fixed number of sites, Å³, from the stress": 1.7, "Bader charge, e": -2.63, "host atoms' median Bader charges, e": {"Os": -3.25}}, "search": {"starts": 7, "of which ended in this form": 3, "next lowest ends, in r²SCAN": [{"eV higher, in the small cell": 0.51, "nearest atoms": {"Al": 2, "Os": 3}, "shortest distance, Å": 1.84}, {"eV higher, in the small cell": 1.65, "nearest atoms": {"Al": 4, "Os": 1}, "shortest distance, Å": 1.96}, {"eV higher, in the small cell": 2.08, "nearest atoms": {"Al": 3, "Os": 3}, "shortest distance, Å": 1.88}]}, "doubts": ["Some of these results are doubtful; see the notes after them."], "notes_on_the_results": {"doubts": ["Spin–orbit coupling, which these values lack, raises the small cell's by 30%."]}}], "lower pairs": [{"defect": "N at a vacancy of Os, near Os on the Al site 2a", "the added resistivity in the dilute limit, in µΩ·cm per at.%, as a mean over directions": {"r²SCAN": 114.0, "PBEsol": 106.0, "RPBE": 110.0}, "its energy less that of N bound to a vacancy on the Al site 2a, which has the same atoms, eV": {"r²SCAN": -1.06, "PBEsol": -0.95, "RPBE": -0.99}, "that resistivity along each axis, in r²SCAN": {"a": 60.5, "c": 220.0}, "that resistivity from the small cell, in r²SCAN": {"relaxed": 111.0, "relaxed, with spin–orbit coupling": 134.0}, "the cell's moment, μB": {"r²SCAN": 1.34, "PBEsol": 0, "RPBE": 0}, "the relaxed defect, in r²SCAN": {"nearest atoms' distances from it, Å (and those of their sites in the perfect crystal)": ["1 Al at 1.81 (1.51)", "1 Al at 1.94 (2.17)", "1 Al at 1.95 (2.22)", "2 Al at 1.96 (2.20)"], "largest move of a host atom, Å": 2.63, "distance from the site's middle, Å": 3.58, "its distance from the nearest site, which is Os's, Å": 1.29, "host atoms that moved over 1 Å": ["Os by 2.63 Å, to 0.05 Å from the nearest site, which is Al's"], "swelling of the crystal at a fixed number of sites, Å³, from the stress": 2.7, "Bader charge, e": -2.64, "host atoms' median Bader charges, e": {"Os": -3.26}}, "search": {"starts": 7, "of which ended in this form": 1, "next lowest ends, in r²SCAN": [{"eV higher, in the large cell": 1.04, "nearest atoms": {"Al": 1, "Os": 4}, "shortest distance, Å": 1.89}]}, "doubts": ["Some of these results are doubtful; see the notes after them."], "notes_on_the_results": {"doubts": ["Spin–orbit coupling, which these values lack, raises the small cell's by 21%.", "In r²SCAN the pair is hardly bound, if at all, as its energy is +0.13 eV against two separate defects, N bound to a vacancy on the Os site and Os on the Al site 2a.", "It has a moment only in r²SCAN, and r²SCAN tends to overstate metals' moments."]}}], "where it sits": {"about": "Each place's energy over the lowest one's, in eV, with any host atom that it replaces returned to the crystal. Vibrations are left out, and this doesn't say how much dissolves. Those of the lower pairs that have a displaced host atom are left out of all this, and can be the lowest near a bound. The energies depend on the host's chemical potentials, and are given at the two outer bounds, where one of its own point defects costs nothing. A compound that forms a second phase first can stop an eV or more short of either. A functional is left out if those defects lack it, or if in it they would form by themselves. A place that is lowest at both bounds is lowest at any composition, and otherwise these don't settle it.", "at the bound that is rich in Os": {"between the sites": {"r²SCAN": 0.0, "PBEsol": 0.0, "RPBE": 0.0}, "bound to a vacancy on the Al site 2a": {"r²SCAN": 2.77, "PBEsol": 2.54, "RPBE": 2.34}, "bound to a vacancy on the Al site 4e": {"r²SCAN": 1.48, "PBEsol": 1.27, "RPBE": 1.21}, "bound to a vacancy on the Os site": {"r²SCAN": 1.58, "PBEsol": 1.64, "RPBE": 1.31}}, "at the bound that is rich in Al": {"between the sites": {"r²SCAN": 0.0, "PBEsol": 0.01, "RPBE": 0.23}, "bound to a vacancy on the Al site 2a": {"r²SCAN": 3.83, "PBEsol": 3.65, "RPBE": 3.6}, "bound to a vacancy on the Al site 4e": {"r²SCAN": 2.53, "PBEsol": 2.37, "RPBE": 2.47}, "bound to a vacancy on the Os site": {"r²SCAN": 0.0, "PBEsol": 0.0, "RPBE": 0.0}}, "halfway between those": {"between the sites": {"r²SCAN": 0.0, "PBEsol": 0.0, "RPBE": 0.0}, "bound to a vacancy on the Al site 2a": {"r²SCAN": 3.3, "PBEsol": 3.09, "RPBE": 2.85}, "bound to a vacancy on the Al site 4e": {"r²SCAN": 2.01, "PBEsol": 1.82, "RPBE": 1.72}, "bound to a vacancy on the Os site": {"r²SCAN": 0.79, "PBEsol": 0.82, "RPBE": 0.54}}}, "series": ["The resistivity of N between the sites in conductors for wiring", "The resistivity of foreign atoms between the sites of Os2Al3", "The resistivity of N in place of an atom in conductors for wiring", "The resistivity of foreign atoms on the Al site 2a of Os2Al3", "The resistivity of foreign atoms on the Al site 4e of Os2Al3", "The resistivity of foreign atoms on the Os site of Os2Al3", "The resistivity of N paired with a vacancy or a displaced atom in conductors for wiring"], "structures, in r²SCAN": {"crystal": {"primitive vectors, Å": [[0.0, -3.1052, 0.0], [-3.1052, 0.0, 0.0], [1.5526, -1.5526, -7.09]], "atoms, Å": ["Al 0 0 0", "Al -1.5526 -1.5526 -4.3136", "Al 0 -3.1052 -2.7764", "Os -1.5526 -1.5526 -1.513", "Os 0 -3.1052 -5.5769"], "supercell, in primitive vectors": [[-1, 1, 2], [4, -4, -1], [3, 4, 1]]}, "N between the sites": {"place in the crystal, Å": [-1.553, 0.0, 0.0], "nearest atoms, from there": ["N 0 0 0", "Al 1.867 0 0", "Al -1.867 0 0", "Os 0 -1.542 -1.529", "Os 0 -1.542 1.529", "Os 0 1.542 1.529", "Os 0 1.542 -1.529", "Al -1.613 0 -2.817", "Al 1.613 0 2.817", "Al -1.613 0 2.817", "Al 1.613 0 -2.817", "Al -1.585 -3.107 0", "Al 1.585 -3.107 0", "Al -1.585 3.107 0", "Al 1.585 3.107 0", "Os -3.133 1.565 1.529", "Os -3.133 1.565 -1.529", "Os 3.133 1.565 -1.529", "Os 3.133 -1.565 1.529", "Os -3.133 -1.565 1.529", "Os -3.133 -1.565 -1.529", "Os 3.133 -1.565 -1.529", "Os 3.133 1.565 1.529"]}, "N bound to a vacancy on the Al site 2a": {"place in the crystal, Å": [0.0, 0.0, 0.0], "nearest atoms, from there": ["N 0 1.558 0", "Os 1.511 1.53 -1.471", "Os 1.511 1.53 1.471", "Os -1.511 1.53 1.471", "Os -1.511 1.53 -1.471", "Os -1.548 -1.581 -1.486", "Os 1.548 -1.581 1.486", "Os -1.548 -1.581 1.486", "Os 1.548 -1.581 -1.486", "Al 0 -0.063 2.74", "Al 0 -0.063 -2.74", "Al -3.098 -0.027 0", "Al 3.098 -0.027 0", "Al 0 -3.135 0", "Al 0 3.443 0", "Al -3.077 -0.018 -2.763", "Al 3.077 -0.018 -2.763", "Al 3.077 -0.018 2.763", "Al -3.077 -0.018 2.763", "Al 0 -3.124 -2.769", "Al 0 -3.124 2.769", "Al 0 3.148 -2.803", "Al 0 3.148 2.803", "Al -3.108 3.133 0", "Al 3.108 3.133 0", "Al -3.121 -3.14 0", "Al 3.121 -3.14 0"]}, "N bound to a vacancy on the Al site 4e": {"place in the crystal, Å": [-1.553, -1.553, -4.314], "nearest atoms, from there": ["N 0 0 -1.111", "Os 1.467 -1.467 -1.214", "Os -1.467 1.467 -1.214", "Os -1.467 -1.467 -1.214", "Os 1.467 1.467 -1.214", "Al 1.475 -1.475 1.537", "Al -1.475 1.475 1.537", "Al -1.475 -1.475 1.537", "Al 1.475 1.475 1.537", "Os 0 0 2.999", "Al 0 0 -3.063", "Al 0 -3.137 0.036", "Al -3.137 0 0.036", "Al 3.137 0 0.036", "Al 0 3.137 0.036", "Os 0 -3.084 2.799", "Os -3.084 0 2.799", "Os 3.084 0 2.799", "Os 0 3.084 2.799", "Al 3.127 0 -2.798", "Al 0 -3.127 -2.798", "Al 0 3.127 -2.798", "Al -3.127 0 -2.798", "Al -3.079 -3.079 0.027", "Al 3.079 -3.079 0.027", "Al -3.079 3.079 0.027", "Al 3.079 3.079 0.027"]}, "N bound to a vacancy on the Os site": {"place in the crystal, Å": [-1.553, -1.553, -1.513], "nearest atoms, from there": ["N 0 0 -1.259", "Al 1.38 -1.38 -1.119", "Al -1.38 1.38 -1.119", "Al -1.38 -1.38 -1.119", "Al 1.38 1.38 -1.119", "Al 1.593 1.593 1.568", "Al -1.593 -1.593 1.568", "Al 1.593 -1.593 1.568", "Al -1.593 1.593 1.568", "Os 0 0 3.049", "Al 0 0 -3.081", "Os 0 -3.147 0.064", "Os -3.147 0 0.064", "Os 3.147 0 0.064", "Os 0 3.147 0.064", "Al 0 -3.058 -2.798", "Al -3.058 0 -2.798", "Al 3.058 0 -2.798", "Al 0 3.058 -2.798", "Os 0 -3.099 3.026", "Os 3.099 0 3.026", "Os -3.099 0 3.026", "Os 0 3.099 3.026", "Os -3.074 -3.074 -0.013", "Os 3.074 -3.074 -0.013", "Os -3.074 3.074 -0.013", "Os 3.074 3.074 -0.013"]}, "N at a vacancy of Os, near Os on the Al site 2a": {"place of the site that lost its atom, Å": [0.0, 0.0, 0.0], "nearest atoms, from there": ["Os 0.034 -0.034 0.001", "Os -1.527 1.527 -1.496", "Os -1.572 -1.529 1.455", "Os 1.529 1.572 1.455", "Os -1.527 1.527 1.528", "Al 0.197 -0.197 2.638", "Os 1.548 -1.548 -1.534", "Os -1.562 -1.553 -1.542", "Os 1.553 1.562 -1.542", "Al -0.008 0.008 -2.819", "Al -0.019 -3.093 -0.04", "Al 3.093 0.019 -0.04", "Al -3.135 0.017 -0.009", "Al -0.017 3.135 -0.009", "N 1.572 -1.572 2.802", "Al 0.182 -2.945 2.65", "Al 2.945 -0.182 2.65", "Al -3.111 -0.007 2.786", "Al 0.007 3.111 2.786", "Al -3.119 0.007 -2.79", "Al -0.007 3.119 -2.79", "Al -0.021 -3.126 -2.806", "Al 3.126 0.021 -2.806", "Al -3.089 3.089 0.006", "Al -3.114 -3.113 -0.009", "Al 3.113 3.114 -0.009", "Al 3.138 -3.138 -0.047", "Al 2.939 -2.939 2.632", "Al 1.565 -1.565 4.612"]}}, "run_times": ["r²SCAN relaxation of the perfect crystal in our DFT code (5 atoms): 32 s on 8 vCPUs (Intel Xeon).", "r²SCAN relaxations from several starts, without symmetry, in our DFT code, 5 runs (80 to 81 atoms): 988 to 3,257 s each on 16 vCPUs (AMD EPYC 9R45, Intel Xeon, Intel Xeon 6975P-C, Intel Xeon Platinum 8488C).", "r²SCAN search for lower electronic states in our DFT code, 5 runs (80 to 81 atoms): 588 to 2,232 s each on 16 vCPUs (Intel Xeon, Intel Xeon 6975P-C).", "PBEsol stresses of the perfect crystal, for its volume, in our DFT code (5 atoms): 23 s on 8 vCPUs (AMD EPYC).", "PBEsol search for lower electronic states in our DFT code, 4 runs (80 to 81 atoms): 300 to 747 s each on 16 vCPUs (AMD EPYC, Intel Xeon, Intel Xeon 6975P-C).", "RPBE stresses of the perfect crystal, for its volume, in our DFT code (5 atoms): 23 s on 8 vCPUs (AMD EPYC).", "RPBE search for lower electronic states in our DFT code, 5 runs (80 to 81 atoms): 174 to 792 s each on 16 vCPUs (AMD EPYC, Intel Xeon 6975P-C).", "r²SCAN relaxation in our DFT code, 5 runs (245 to 246 atoms): 361 to 1,000 s each on 16 vCPUs (Intel Xeon, Intel Xeon 6975P-C, Intel Xeon Platinum 8488C).", "r²SCAN residual resistivity in our DFT code, 12 runs (80 to 246 atoms): 99 to 1,244 s each on 16 vCPUs (AMD EPYC, AMD EPYC 9755, Intel Xeon, Intel Xeon 6975P-C, Intel Xeon Platinum 8488C).", "PBEsol residual resistivity in our DFT code, 5 runs (245 to 246 atoms): 612 to 681 s each on 16 vCPUs (Intel Xeon, Intel Xeon 6975P-C).", "RPBE residual resistivity in our DFT code, 4 runs (245 to 246 atoms): 425 to 629 s each on 16 vCPUs (Intel Xeon, Intel Xeon 6975P-C).", "LAK stresses of the perfect crystal, for its volume, in our DFT code (5 atoms): 58 s on 8 vCPUs (AMD EPYC).", "LAK residual resistivity in our DFT code, 4 runs (245 to 246 atoms): 391 to 773 s each on 16 vCPUs (AMD EPYC, AMD EPYC 9755, Intel Xeon, Intel Xeon 6975P-C).", "r²SCAN+SOC residual resistivity in our DFT code, 4 runs (80 to 81 atoms): 898 to 1,108 s each on 16 vCPUs (AMD EPYC 9755, Intel Xeon 6975P-C).", "r²SCAN single point on the perfect supercell in our DFT code, 2 runs (80 to 245 atoms): 31 to 61 s each on 16 vCPUs (AMD EPYC).", "PBEsol single point on the perfect supercell in our DFT code (245 atoms): 47 s on 16 vCPUs (AMD EPYC).", "RPBE single point on the perfect supercell in our DFT code (245 atoms): 52 s on 16 vCPUs (AMD EPYC).", "r²SCAN stresses of the perfect crystal, for its volume, in our DFT code (5 atoms): 66 s on 8 vCPUs (Intel Xeon).", "r²SCAN relaxation in our DFT code, in which at least one calculation stopped for want of memory: 844 s on 16 vCPUs (Intel Xeon).", "r²SCAN relaxation in our DFT code (245 atoms): 51 s on one H100.", "PBEsol search for lower electronic states in our DFT code, in which at least one calculation stopped for want of memory (80 atoms): 315 s on 16 vCPUs (AMD EPYC).", "PBEsol search for lower electronic states in our DFT code (80 atoms): 25 s on one H100.", "r²SCAN residual resistivity in our DFT code, in which at least one calculation stopped for want of memory: 305 s on 16 vCPUs (Intel Xeon).", "r²SCAN residual resistivity in our DFT code (245 atoms): 67 s on one H100.", "RPBE residual resistivity in our DFT code, in which at least one calculation stopped for want of memory: 389 s on 16 vCPUs (Intel Xeon).", "RPBE residual resistivity in our DFT code (245 atoms): 33 s on one H100.", "r²SCAN+SOC residual resistivity in our DFT code, in which at least one calculation stopped for want of memory: 9 s on 16 vCPUs (Intel Xeon).", "r²SCAN+SOC residual resistivity in our DFT code (80 atoms): 97 s on one H100."]}